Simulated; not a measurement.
{"formula": "Ca10V6O25", "space_group": "P-3", "property": "electric field gradients and quadrupole couplings", "method": {"name": "r²SCAN", "program": "dft", "known_error": "In our tests on 74 crystals, 83 quadrupole couplings of various elements lay typically 10% from the measured ones, and within 25% four times in five, though small ones can be far off."}, "notes": ["The gradients are for atoms at rest. Vzz is the tensor's principal value of largest size. A coupling is the size of eQVzz/h, for the isotope's tabulated quadrupole moment Q (Stone, IAEA, INDC(NDS)-0833, 2021). A site's number counts its element's sites in the structure's order.", "The remaining notes are on the crystal's structure and ground state.", "In our tests on thirteen oxides of pentavalent V, the gap in r²SCAN was from 13% narrower than the measured one to 30% wider, and more often wider."], "caution": "Some of these results are doubtful; see the notes after them.", "structure": {"cell": {"a": 9.799, "c": 6.771}, "sites": [["Ca", "2d", "1/3", "2/3", 0.0164], ["Ca", "2d", "1/3", "2/3", 0.5208], ["Ca", "6g", 0.0122, 0.2411, 0.2288], ["V", "6g", 0.0273, 0.6255, 0.2596], ["O", "1a", 0, 0, 0], ["O", "6g", 0.0681, 0.7638, 0.4368], ["O", "6g", 0.1035, 0.7362, 0.052], ["O", "6g", 0.1297, 0.5256, 0.289], ["O", "6g", 0.1691, 0.4966, 0.7612]], "relaxed_in": "r²SCAN", "starting_structure": "a calculated one from the Materials Project"}, "values": {"sites": {"Ca1": {"Vzz_1e21_V_per_m2": -1.87, "asymmetry": 0.0, "isotope": "43Ca", "quadrupole_coupling_size_MHz": 1.84, "highest_NQR_line_MHz": 0.395}, "Ca2": {"Vzz_1e21_V_per_m2": -3.62, "asymmetry": 0.0, "isotope": "43Ca", "quadrupole_coupling_size_MHz": 3.57, "highest_NQR_line_MHz": 0.765}, "Ca3": {"Vzz_1e21_V_per_m2": -4.5, "asymmetry": 0.4, "isotope": "43Ca", "quadrupole_coupling_size_MHz": 4.44, "highest_NQR_line_MHz": 0.936}, "V": {"Vzz_1e21_V_per_m2": 3.72, "asymmetry": 0.35, "Vzz_axis": "at 87° to its shortest bond (to O)", "isotope": "51V", "quadrupole_coupling_size_MHz": 4.68, "highest_NQR_line_MHz": 0.99}, "O1": {"Vzz_1e21_V_per_m2": 3.94, "asymmetry": 0.0, "isotope": "17O", "quadrupole_coupling_size_MHz": 2.44, "highest_NQR_line_MHz": 0.731}, "O2": {"Vzz_1e21_V_per_m2": -2.3, "asymmetry": 0.32, "isotope": "17O", "quadrupole_coupling_size_MHz": 1.43, "highest_NQR_line_MHz": 0.42}, "O3": {"Vzz_1e21_V_per_m2": 1.26, "asymmetry": 0.94, "isotope": "17O", "quadrupole_coupling_size_MHz": 0.782, "highest_NQR_line_MHz": 0.209}, "O4": {"Vzz_1e21_V_per_m2": 1.64, "asymmetry": 0.22, "isotope": "17O", "quadrupole_coupling_size_MHz": 1.01, "highest_NQR_line_MHz": 0.301}, "O5": {"Vzz_1e21_V_per_m2": 1.09, "asymmetry": 0.56, "isotope": "17O", "quadrupole_coupling_size_MHz": 0.673, "highest_NQR_line_MHz": 0.191}}}, "ground_state": {"method": "r²SCAN", "program": "dft", "energy_above_hull_meV_per_atom": 24, "magnetic_order": "none"}, "notes_on_the_results": {"notes": ["By Löwdin's projections, V's d orbitals hold 3.31 electrons, and dxy + dx²−y² − (dxz + dyz)/2 − dz² is +0.05, with z along the axis of Vzz. These counts move charge from anions to cations, so they compare only between sites with like neighbours, and to about 0.03 electron. A positive imbalance makes Vzz more positive, but uneven p orbitals, which aren't counted, often outweigh it.", "Where the asymmetry is near 1, Vzz's sign and axis say little.", "The remaining notes are on the crystal's structure and ground state.", "The crystal lies 24 meV per atom above another structure of this formula, one from the Materials Project in space group P-6."]}, "run_times": {"this_property": ["r²SCAN single point with electric field gradients (41 atoms, 72 k-points): 15 s on 16 vCPUs (AMD EPYC).", "r²SCAN single point (41 atoms, 72 k-points): 23 s on 16 vCPUs (AMD EPYC).", "Together these used 10 vCPU-minutes."]}}